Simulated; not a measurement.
{"formula": "KNpN2", "space_group": "C2/m", "property": "Mössbauer parameters", "of": {"nucleus": "237Np"}, "method": {"name": "r²SCAN", "program": "dft", "known_error": "In our tests its isomer shifts missed 6 measured ones by 6 mm/s on average, of a range of 92."}, "notes": ["The parameters are for atoms at rest. They are calculated with harder PAW data than usual. Velocities are for the γ ray of 59.54 keV. The coupling is eQVzz, for the ground level's tabulated quadrupole moment Q of +3886 mb (Stone, IAEA, INDC(NDS)-0833, 2021).", "The isomer shift is against NpAl₂, from the density at the nucleus by a straight line that is fitted to the measured shifts of 6 sites. So few sites, of which only one is in a metal, make the known error itself unsure. The one of Np(VI) was missed by 16 mm/s when it was left out of the fit. We haven't compared this nucleus's calculated couplings with measured ones.", "Spin–orbit coupling is left out, which can move the gradients at and beside Np. In our tests it moved some heavy elements' by next to nothing, and Bi's in Bi₂Se₃ by over half.", "The gradients are those of the magnetic state, whose order, uneven filling of the orbitals or slight distortion can give a site a gradient or an asymmetry that the structure's symmetry forbids.", "The remaining notes are on the crystal's structure and ground state.", "A partly filled 5f shell has several states in r²SCAN, and a calculation can end in one that is up to 0.1 eV per atom above the lowest, with another gap and another ranking of the magnetic orders. An order of the 5f electrons can distort a crystal far more here than it really does: in our tests it strained a cubic one by 3.5%.", "The ground state's moments on neptunium are the spins alone, without the orbital moments that spin–orbit coupling brings. The real moments on neptunium, and their order, may be quite different, or they may vanish.", "r²SCAN puts the filled 5f levels of neptunium too high and the empty ones too low, so the real gap may be much wider than r²SCAN's.", "With spin–orbit coupling a gap in r²SCAN is usually too narrow, so it needn't be nearer the real one than the gap without.", "r²SCAN can choose the wrong magnetic order, or give one to a crystal that really has none."], "caution": "The crystal's structure or ground state is in some doubt; see the notes after the results.", "values": {"sites": {"Np": {"isomer_shift_mm_per_s": -20, "quadrupole_coupling_mm_per_s": null}}}, "structure": {"cell": {"a": 5.885, "b": 3.75, "c": 6.518, "beta": 102.9}, "sites": [["K", "2a", 0, 0, 0], ["Np", "2d", 0, 0.5, 0.5], ["N", "4i", 0.2616, 0, 0.6701]], "relaxed_in": "r²SCAN", "starting_structure": "a calculated one, made by putting other elements into a structure from the Materials Project or the Crystallography Open Database and relaxing it with the learned potential PET-OMat"}, "ground_state": {"method": "r²SCAN", "program": "dft", "energy_above_hull_meV_per_atom": 0, "magnetic_order": "antiferromagnetic", "kind_of_order_is_decided_in_this_method": false}, "notes_on_the_results": {"notes": ["At Np the calculation gives a quadrupole coupling eQVzz of +119.37 mm/s, from Vzz = +61.0 at 36° to its shortest bond (to N) and η = 0.13, with Vzz in 10²¹ V/m².", "No quadrupole coupling is given as a value, since the f shell may be partly filled, and this calculation can't be relied on for which of its orbitals are filled.", "No hyperfine field is given, since at Np it usually comes mostly from the 5f electrons' orbital moment, which needs spin–orbit coupling.", "The remaining notes are on the crystal's structure and ground state.", "The crystal's relaxation began in space group R-3m with 4 atoms in the primitive cell, and didn't keep that symmetry.", "The pattern of the opposed spins is in doubt, since the order that was lowest in rougher runs seems to lack a change of structure by which the ground state gained.", "Against the structure on which the magnetic orders were first compared, the lowest one's relaxation strains the crystal by up to 6.4% and shifts atoms by up to 0.24 Å."]}, "run_times": {"this_property": ["r²SCAN single point with electric field gradients (8 atoms, 280 k-points, spin-polarised, 800 eV cutoff): 62 s on 16 vCPUs (Intel Xeon)."]}}